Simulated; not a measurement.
{"formula": "AgCrP2Se6", "space_group": "C2", "property": "lattice thermal conductivity", "of": {"temperature_K": 300}, "method": {"name": "the phonons' Boltzmann equation with three-phonon, four-phonon and isotope scattering but none by spins, and wave-like tunnelling between branches, on forces from r²SCAN+rVV10", "program": "The DFT code, phono3py 4.13 and FourPhonon 1.3, with our own scripts for the force constants", "known_error": "In our test of r²SCAN+rVV10 near 300 K on 14 crystals of layers or chains, and none of molecules, it was typically a factor of 1.4 from the measured value, and mostly too high. None of those was a metal or a magnet, or held hydrogen."}, "notes": ["The crystal is taken as perfectly ordered, and any mixing of its elements on one kind of site, as in a solid solution, would usually lower the conductivity, and greatly if their masses differ widely.", "The conductivity is a mean over directions, for the perfect lattice as it is at 0 K, whether or not that survives to this temperature.", "The force constants were fitted to the forces in 142 randomly displaced supercells, with Born charges found by perturbation theory with PBEsol+U, on the crystal as relaxed in that, with a U of 2.8 eV on Cr.", "The forces are those of the ferromagnetic state that was calculated, at 0 K. Heat that the spins carry is left out, and so is their scattering of phonons. That scattering would lower the lattice's part, above all where the spins are disordered. In our test at 300 K, MnF₂, MnO and MnTe, and NiO and Fe₂O₃ with a U, came out at 0.7 to 1.4 times their measured conductivities, but Cr₂O₃ at 3.4 times.", "The strongest bonds set the cubic forces' share, which says little of a loosely held atom.", "The carriers' medians are weighted by the heat that each mode carries, and that of the free path needn't be the product of the other two. These medians follow whichever modes still carry the heat, so more scattering can raise them.", "Branches are counted from the lowest at each wavevector.", "The phonons' mesh has 990 wavevectors, and a listed mode's share of the heat is that of all its equivalent wavevectors together. The modes nearest Γ also stand for the longer waves that the mesh misses, so their shares, and those of the lowest frequencies, depend on the mesh. The four-phonon rates are sampled at random, so the lifetime and share of a mode that is scattered mostly that way can be far off.", "Tunnelling between branches is in the conductivity, and is left out of the shares of the heat and of the medians.", "An element's sites are numbered in the order in which the structure lists them.", "The heat capacity and the diffusivity too are the vibrations' alone.", "Wavevectors q are in the reciprocal axes of the conventional cell.", "The remaining notes are on the crystal's structure and ground state.", "Without a U, the gap in r²SCAN+rVV10 of a compound with moments on an open d shell can be several times too narrow.", "r²SCAN+rVV10 can choose the wrong magnetic order, or give one to a crystal that really has none."], "caution": "Some of these results are doubtful; see the notes after them.", "structure": {"cell": {"a": 6.32, "b": 10.955, "c": 7.023, "beta": 106.64}, "sites": [["Ag", "2a", 0, 0, 0], ["Cr", "2a", 0, 0.6656, 0], ["P", "4c", 0.0521, 0.3329, 0.1639], ["Se", "4c", 0.2192, 0.5093, 0.2534], ["Se", "4c", 0.2257, 0.6744, 0.7499], ["Se", "4c", 0.2442, 0.8143, 0.2503]], "relaxed_in": "r²SCAN+rVV10", "starting_structure": "a calculated one from the Materials Project"}, "values": {"conductivity_W_per_m_K": 0.89, "conductivity_by_axis_W_per_m_K": null, "principal_conductivities_W_per_m_K": null, "isotopically_pure_conductivity_W_per_m_K": 0.9, "conductivity_in_100_nm_grains_W_per_m_K": 0.62, "frequency_below_which_heat_is_carried_in_100_nm_grains_cm-1": {"50%": 28, "90%": 102}, "percent_of_heat_by_the_lowest_three_branches_in_100_nm_grains": 73, "lattice_thermal_diffusivity_mm2_per_s": 0.55, "isochoric_heat_capacity_MJ_per_m3_K": 1.62, "heat_carriers": {"median_free_path_nm": 50, "median_speed_km_per_s": 2.0, "median_lifetime_ps": 18, "percent_of_heat_capacity_that_carries_half_the_heat": 0.21}, "frequency_below_which_heat_is_carried_cm-1": {"50%": 22, "90%": 77}, "percent_of_heat_by_frequency_cm-1": {"0 to 20": 38, "20 to 40": 43, "40 to 60": 3, "60 to 80": 7, "80 to 100": 3, "100 to 120": 1, "120 to 140": 2, "over 140": 3}, "percent_of_heat_by_branch": {"1": 26, "2": 25, "3": 31, "4": 1, "5": 2, "6": 5, "7 to 30": 9}, "modes_that_carry_the_most_heat": [{"branch": 3, "at": "q = (1/11, 0, −1/9)", "equivalent_wavevectors": 2, "frequency_cm-1": 21, "speed_km_per_s": 4.0, "lifetime_ps": 39, "percent_of_heat": 5.0}, {"branch": 3, "at": "q = (1/11, 0, 0)", "equivalent_wavevectors": 2, "frequency_cm-1": 21, "speed_km_per_s": 4.2, "lifetime_ps": 34, "percent_of_heat": 4.5}, {"branch": 3, "at": "q = (0, 1/5, 1/9)", "equivalent_wavevectors": 4, "frequency_cm-1": 28, "speed_km_per_s": 3.9, "lifetime_ps": 18, "percent_of_heat": 4.2}, {"branch": 3, "at": "q = (0, 0, 1/9)", "equivalent_wavevectors": 2, "frequency_cm-1": 14, "speed_km_per_s": 2.4, "lifetime_ps": 79, "percent_of_heat": 4.0}, {"branch": 3, "at": "q = (0, 1/5, 0)", "equivalent_wavevectors": 2, "frequency_cm-1": 26, "speed_km_per_s": 4.1, "lifetime_ps": 17, "percent_of_heat": 3.0}, {"branch": 1, "at": "q = (1/11, 0, −1/9)", "equivalent_wavevectors": 2, "frequency_cm-1": 12, "speed_km_per_s": 2.0, "lifetime_ps": 68, "percent_of_heat": 2.3}, {"branch": 1, "at": "q = (0, 1/5, 1/9)", "equivalent_wavevectors": 4, "frequency_cm-1": 15, "speed_km_per_s": 1.9, "lifetime_ps": 42, "percent_of_heat": 2.3}, {"branch": 2, "at": "q = (0, 1/5, 1/9)", "equivalent_wavevectors": 4, "frequency_cm-1": 16, "speed_km_per_s": 2.1, "lifetime_ps": 34, "percent_of_heat": 2.3}], "heat_capacity_weighted_anharmonic_linewidth_percent_of_frequency": 5.9, "cubic_forces_at_classical_thermal_displacements_percent_of_harmonic": 18, "four_phonon_percent_of_heat_carrying_phonons_scattering": 24, "tunnelling_percent_of_conductivity": 16}, "ground_state": {"method": "r²SCAN+rVV10", "program": "dft", "energy_above_hull_meV_per_atom": 0, "magnetic_order": "ferromagnetic", "kind_of_order_is_decided_in_this_method": false}, "notes_on_the_results": {"notes": ["The direction of the lowest principal value lies 1° from the normal to a and b.", "The values by direction aren't settled, since the mesh of phonons is too coarse for them.", "The conductivity would be 31% higher without four-phonon scattering, and unchanged in the relaxation-time approximation.", "Our own correction for the longest sound waves, which phono3py's mesh samples poorly, gives 17% of the conductivity.", "The grains' walls are taken to scatter every phonon. The conductivity in grains includes 0.14 W/(m K) of tunnelling, which was calculated again with the walls' scattering added to the modes' widths.", "Tunnelling isn't calculated again for the mean values without four-phonon scattering and with one isotope of each element, but is held at 0.14 W/(m K).", "By the fitted force constants, the lowest optical mode at Γ is 44 cm⁻¹, with 64% of its kinetic energy on Ag and 29% on Se; and the lowest mode of the waves that double the cell, at q = (0, 0, 1/2), is 20 cm⁻¹, moving the atoms mostly along a, with 65% of its kinetic energy on Se (23% on Se1 and 21% on Se2) and 20% on Ag. Under 40 cm⁻¹ the fit can be off by tens of cm⁻¹, and can hide a weak instability. A mode can be low because its atoms are heavy, so these shares needn't show which atom is held most loosely.", "At 300 K its phonons are strongly damped. Heat then also shifts their frequencies, which is left out, and can change the value by a third or more.", "A separate calculation of its harmonic spectrum, by frozen waves, found no imaginary mode at its own wavevectors.", "The remaining notes are on the crystal's structure and ground state.", "The magnetic order is undecided, since the lowest states are too close to rank with confidence.", "The gap depends on the order: in r²SCAN+rVV10 and on the same k-points, another state, with opposed spins and no net moment, has a gap that is 0.11 eV wider."]}, "run_times": {"this_property": ["Drawing of randomly displaced supercells: 1 s on 4 vCPUs (AMD EPYC).", "r²SCAN+rVV10 single point, 146 runs (spin-polarised): from 11 s (30 atoms, 9 k-points) to 65 s (50 atoms, 18 k-points) on 16 vCPUs, summing to 66 min.", "PBEsol+U single point, 2 runs (10 atoms, spin-polarised): 17 s (45 k-points) and 47 s (192 k-points) on 4 vCPUs (AMD EPYC).", "PBEsol+U relaxation, 2 runs (10 atoms, spin-polarised): 20 s (180 k-points, 2 steps) and 25 s (100 k-points, 8 steps) on 16 vCPUs (AMD EPYC).", "PBEsol+U single point with band energies, 3 runs (10 atoms, 180 k-points, spin-polarised): from 19 s (bands at 27 k-points) to 48 s (bands at 198 k-points) on 16 vCPUs (AMD EPYC), summing to 92 s.", "PBEsol+U DFPT permittivity and Born charges with their ground state (10 atoms, 180 k-points, further k-points of its own for the field's response, spin-polarised): 2.0 min on 16 vCPUs (AMD EPYC).", "phono3py and FourPhonon, phonon Boltzmann transport with three-phonon scattering and randomly sampled four-phonon processes, after a fit of force constants to given forces (10 atoms, 990 three-phonon q-points): 4.7 min on 16 vCPUs (AMD EPYC).", "Together these used 20 vCPU-hours."]}}